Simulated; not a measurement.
{"material": "amorphous Ge₂₉Sb₁₄Se₅₇", "family": "infrared chalcogenide glasses", "design": {"base": "Se", "second": "Ge", "second_percent": 29, "third": "Sb", "third_percent": 14, "fourth": null, "fourth_percent": 0}, "nominal_atomic_percent": {"Ge": 29.0, "Sb": 14.0, "Se": 57.0}, "method": "One cell of this glass, which learned potentials quenched from the melt and DFT then relaxed. One cell's values scatter about the glass's. The melts were cooled under a load, which was chosen to bring six trial glasses near their measured densities. So fast a quench leaves more disorder than a real glass has, and the composition may really crystallise or unmix. VASP then calculated the cells in r²SCAN+rVV10 at one k-point, without spin. A cell counts as relaxed if no force is over 0.15 eV/Å. A learned potential proposes how the ions follow a strain or a field, and directions in which it slides are pinned. That can leave one cell's modulus a fifth too high. The moduli are Voigt's averages, an upper bound. Neighbours are counted within 0.4 Å of the sum of their covalent radii but not across four-membered rings, and their means are over the atoms. The mean bond length averages each kind of bond's median. The formation energy is from the elements' crystals and molecules, whose runs had their own cutoff and k-meshes, with no correction. The electrons' responses are plain r²SCAN's. The spectrum is of independent electrons on a finer mesh, with the empty bands raised by HSE06's shift. Tauc's line is fitted where α is 100,000 to 400,000 per cm. The index is at 1550 nm, from that spectrum alone. The index leaves out the defects' absorption, below the Tauc gap or under 0.25 eV in r²SCAN. A nearly gapless cell's index can be a fifth from the others'.", "check_against_measurements": {"summary": "Against measurements on chalcogenide films and glasses, this method's mean error, and its root-mean-square error in a change, were: density 3% low and 4% (32 cases, and 1 with no value); Young's modulus 14% low and 20% (32 cases); index 7% high and 11% (18 cases); dielectric constant κ 4% high and 24% (8 cases, and 2 with no value); Tauc gap 22% low and 29% (27 cases). Over amorphous materials of all sorts, they were 1% high and 2% for 50 bond lengths, and 1% high and 13% for 53 coordination numbers. Between like materials the Tauc gap did no better than predicting no change. There were too few cases to judge dielectric constant κ. No formation energy or thermal conductivity was compared.", "properties": {"density": {"bar": "met", "least_change_taken_as_resolved": "10%"}, "Young's modulus": {"bar": "missed, with an error in a change of 20%, against a bar of 13% and 44% for predicting no change", "least_change_taken_as_resolved": "22%"}, "refractive index": {"bar": "missed, with an error in a change of 11%, against a bar of 3.5% and 22% for predicting no change", "least_change_taken_as_resolved": "13%"}, "mean bond length": {"bar": "missed, with an error in a change of 2.7% among films, against a bar of 2% and 22% for predicting no change", "least_change_taken_as_resolved": "4%"}, "mean coordination number": {"bar": "missed, with an error in a change of 13% (15% among films), against a bar of 10% and 69% for predicting no change", "least_change_taken_as_resolved": "17%"}}, "failed": {"Tauc gap, between like materials": "an error in a change of 29%, against a bar of 9% and 24% for predicting no change"}}, "atoms_in_the_cell": {"Ge": 29, "Sb": 14, "Se": 57}, "density_g_per_cm3": 4.769, "youngs_modulus_gpa": 23.499, "mean_coordination": 2.7, "mean_bond_length_angstrom": 2.487, "formation_energy_ev_per_atom": -0.166, "bulk_modulus_gpa": 17.59, "shear_modulus_gpa": 9.198, "failures": [], "structure_from_the_learned_potential": {"cubic_cell_side_angstrom": 14.184, "positions_angstrom": {"Ge": [[3.596, 13.756, 13.322], [2.016, 13.464, 9.809], [13.293, 3.894, 14.183], [0.263, 12.975, 6.539], [9.955, 1.538, 13.857], [2.235, 2.997, 12.636], [9.587, 5.153, 7.508], [12.014, 13.143, 3.255], [6.52, 3.027, 3.268], [11.117, 11.783, 14.027], [3.56, 5.713, 12.912], [10.967, 0.62, 6.831], [4.51, 11.255, 3.352], [11.471, 7.212, 4.122], [4.056, 10.631, 11.202], [13.246, 2.554, 3.727], [6.468, 7.751, 13.335], [6.208, 9.261, 11.371], [12.587, 5.035, 6.819], [7.398, 10.133, 8.137], [7.783, 13.696, 7.27], [2.669, 8.354, 4.708], [0.753, 1.822, 7.019], [2.37, 4.724, 5.665], [8.025, 10.88, 10.556], [4.556, 0.258, 2.475], [3.579, 8.465, 1.277], [11.895, 2.605, 10.909], [5.052, 1.646, 6.285]], "Sb": [[3.095, 10.381, 7.809], [14.146, 7.14, 9.486], [13.818, 9.679, 2.837], [12.811, 9.025, 7.688], [8.368, 11.75, 4.389], [8.784, 0.608, 10.52], [10.359, 7.702, 8.314], [12.036, 10.531, 10.109], [9.453, 4.535, 3.254], [11.93, 7.011, 12.552], [6.093, 5.367, 6.254], [6.182, 1.603, 0.055], [9.335, 9.115, 1.004], [5.147, 7.294, 9.8]], "Se": [[9.353, 6.427, 5.168], [11.887, 12.675, 5.601], [7.414, 3.147, 5.543], [7.838, 1.401, 2.091], [5.881, 5.569, 12.526], [10.861, 6.373, 1.983], [6.49, 1.01, 8.478], [10.045, 12.48, 2.12], [7.065, 5.129, 2.354], [13.923, 4.286, 2.286], [7.271, 5.399, 8.536], [3.0, 4.132, 0.398], [13.929, 12.216, 2.259], [11.896, 1.171, 2.399], [3.035, 10.755, 1.523], [13.619, 8.867, 11.51], [3.651, 13.128, 4.445], [9.189, 9.418, 6.736], [8.453, 0.152, 5.078], [11.852, 9.38, 0.362], [4.884, 9.265, 4.57], [8.004, 2.5, 12.545], [11.514, 9.564, 4.138], [9.77, 13.049, 8.447], [11.036, 3.822, 13.366], [2.459, 0.244, 1.056], [9.894, 2.665, 9.414], [1.122, 10.109, 5.035], [11.101, 0.307, 11.881], [4.339, 12.241, 9.36], [5.919, 13.274, 13.461], [8.734, 7.136, 13.595], [13.518, 6.533, 5.078], [2.38, 11.833, 12.455], [4.226, 2.61, 3.481], [2.834, 7.979, 13.244], [12.044, 5.73, 10.182], [6.473, 11.804, 6.587], [0.704, 4.154, 7.593], [4.193, 3.856, 7.28], [3.656, 1.349, 11.684], [13.303, 0.549, 8.192], [2.471, 4.753, 11.027], [2.72, 8.947, 9.984], [14.112, 6.034, 13.571], [5.545, 8.649, 7.621], [11.727, 3.21, 5.429], [2.654, 7.01, 6.661], [0.119, 2.047, 13.053], [6.657, 11.786, 2.443], [0.709, 11.531, 8.636], [2.716, 0.668, 7.655], [9.845, 9.069, 10.626], [0.918, 1.413, 4.664], [5.904, 8.131, 1.432], [8.799, 11.031, 13.473], [2.338, 7.036, 2.744]]}}, "structure_relaxed_by_dft": {"cubic_cell_side_angstrom": 14.251, "positions_angstrom": {"Ge": [[3.625, 13.943, 13.418], [1.976, 13.538, 9.659], [13.267, 4.001, 14.14], [0.333, 13.067, 6.419], [10.056, 1.505, 13.898], [2.203, 3.085, 12.664], [10.613, 5.027, 7.234], [12.099, 13.124, 3.076], [6.697, 3.063, 3.428], [10.852, 11.811, 14.099], [3.51, 5.798, 12.996], [11.03, 0.759, 6.616], [4.473, 11.286, 3.439], [11.565, 7.206, 4.053], [4.085, 10.726, 11.248], [13.285, 2.343, 3.525], [6.435, 7.832, 13.449], [6.26, 9.38, 11.502], [12.987, 5.841, 7.032], [7.522, 10.138, 8.301], [7.775, 13.666, 7.38], [2.628, 8.353, 4.734], [0.786, 1.842, 6.902], [2.458, 4.704, 5.782], [8.18, 11.098, 11.408], [4.609, 0.281, 2.554], [3.584, 8.506, 1.31], [11.816, 2.586, 10.831], [5.307, 1.808, 6.384]], "Sb": [[3.124, 10.322, 7.909], [14.134, 7.22, 9.05], [13.793, 9.532, 2.874], [12.453, 9.176, 7.816], [8.334, 11.753, 4.548], [8.848, 0.485, 10.539], [10.161, 7.519, 8.347], [12.006, 10.641, 10.323], [9.799, 4.418, 2.854], [12.009, 7.257, 12.444], [6.23, 5.54, 6.604], [6.278, 1.778, 0.135], [9.289, 8.955, 1.207], [5.244, 7.259, 9.929]], "Se": [[9.74, 6.025, 5.082], [11.952, 12.871, 5.438], [7.537, 3.24, 5.75], [7.915, 1.374, 2.179], [5.843, 5.633, 12.651], [10.979, 6.542, 1.82], [6.502, 0.941, 8.607], [10.002, 12.57, 2.168], [7.305, 5.079, 2.35], [13.753, 4.273, 2.224], [7.266, 5.676, 8.955], [2.951, 4.188, 0.391], [13.964, 12.019, 2.187], [12.578, 0.864, 1.848], [3.079, 10.799, 1.538], [13.671, 9.115, 11.716], [3.622, 13.2, 4.48], [8.946, 9.132, 6.602], [8.427, 0.116, 5.195], [11.682, 9.477, 0.394], [4.818, 9.313, 4.694], [8.063, 2.484, 12.642], [11.521, 9.556, 4.216], [9.688, 12.952, 8.576], [11.011, 3.848, 13.39], [2.509, 0.358, 1.113], [9.774, 2.644, 9.442], [1.063, 10.091, 4.985], [11.196, 0.292, 11.873], [4.345, 12.253, 9.323], [5.949, 13.513, 13.653], [8.7, 7.168, 13.658], [13.67, 6.439, 4.792], [2.488, 11.99, 12.55], [4.377, 2.649, 3.567], [2.788, 8.047, 13.361], [12.239, 5.79, 10.216], [6.484, 11.784, 6.614], [0.722, 4.109, 7.586], [4.292, 3.931, 7.46], [3.67, 1.457, 11.758], [13.384, 0.57, 8.019], [2.429, 4.881, 11.088], [2.634, 9.111, 10.171], [14.092, 6.157, 13.637], [5.505, 8.682, 7.771], [11.685, 2.774, 5.165], [2.582, 7.048, 6.714], [0.079, 2.151, 13.02], [6.641, 11.74, 2.567], [0.675, 11.635, 8.505], [2.73, 0.615, 7.52], [9.863, 9.34, 10.977], [1.013, 1.481, 4.54], [5.877, 8.03, 1.501], [8.43, 11.099, 13.932], [2.37, 7.034, 2.762]]}}, "run_times": ["melt and quench on a learned NEP in LAMMPS, and an anneal on PET-MAD-S 1.6, 6 runs (100 atoms): 910 to 1,099 s each on 4 vCPUs (AMD EPYC).", "r²SCAN+rVV10 relaxation in VASP, 6 runs (100 atoms): 702 to 1,440 s each on 16 vCPUs (AMD EPYC).", "r²SCAN response to a field in VASP, 4 runs (100 atoms): 1,385 to 6,054 s each on 16 vCPUs (AMD EPYC, Intel Xeon).", "r²SCAN+rVV10 force constants in VASP, 4 runs (100 atoms): 364 to 931 s each on 16 vCPUs (AMD EPYC, Intel Xeon).", "r²SCAN+rVV10 elastic constants in VASP, 6 runs (100 atoms): 681 to 1,275 s each on 16 vCPUs (AMD EPYC, Intel Xeon).", "HSE06 levels in VASP, 4 runs (100 atoms): 152 to 231 s each on 16 vCPUs (AMD EPYC, Intel Xeon).", "r²SCAN optical spectrum in VASP, 4 runs (100 atoms): 486 to 941 s each on 16 vCPUs (AMD EPYC, Intel Xeon)."]}